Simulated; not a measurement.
{"series": "Wurtzites with 6 In on cation sites, in a cell of 48 formula units, stress-free", "what_changes": "the host", "about": "These values are gathered from the members' own records, and the series may have further members that aren't given here. A pair of members is compared in the methods that have both. The methods disagree on it if two put it in opposite orders, each by more than any stated margin, and it's otherwise too close to tell if one is within that margin. Signs are counted likewise. A percentage is null where the mean size is within the margin. Agreement between methods doesn't show that they're right.", "quantities": [{"quantity": "the rock salt phase's energy over the wurtzite phase's, in meV per formula unit", "methods_and_checks": ["DFT, from structures that the learned potential PET-MAD proposed. Each semilocal functional has its own relaxations, and any other method is a single point on those of r²SCAN+rVV10. Rock salt's cations are always quasi-random. The nearest checks against measurements follow, for r²SCAN+rVV10. The dopant's share past which rock salt is lower than wurtzite, against where it first appears in films: 33% off on 4 values (mark 25%). This missed our marks. It's 49% against 35 to 40% in AlScN, 37% against 58% in ZnMgO, and 19% against 30% in AlCrN."], "members": [{"member": "Al0.75Sc0.25N", "r²SCAN+rVV10": 232.5, "r²SCAN": 279.5, "PBEsol": 164.7, "LDA": 147.8, "HSE06": 251.6}, {"member": "Al0.67Sc0.33N", "r²SCAN+rVV10": 169.3, "r²SCAN": 217.0, "PBEsol": 109.4, "LDA": 89.7, "HSE06": 192.8}, {"member": "Al0.83Sc0.17N", "r²SCAN+rVV10": 296.8, "r²SCAN": 342.8, "PBEsol": 222.8, "LDA": 209.5, "HSE06": 310.8}, {"member": "Ga0.75Sc0.25N", "r²SCAN+rVV10": 437.4, "r²SCAN": 494.4, "PBEsol": 421.8, "LDA": 418.1, "HSE06": 509.8}], "agreement": {"margin": 2.0, "all methods": {"on_each_member's_sign": {"agree": 4, "disagree": 0}, "on_each_pair's_order": {"agree": 6, "disagree": 0}}, "r²SCAN against r²SCAN+rVV10": {"on_each_member's_sign": {"agree": 4, "disagree": 0}, "on_each_pair's_order": {"agree": 6, "disagree": 0}, "mean_difference": 49.4, "mean_absolute_difference_as_percent_of_the_mean_size": 17.4, "mean_absolute_difference_in_changes_between_members_as_percent_of_their_mean_size": 3.9}, "PBEsol against r²SCAN+rVV10": {"on_each_member's_sign": {"agree": 4, "disagree": 0}, "on_each_pair's_order": {"agree": 6, "disagree": 0}, "mean_difference": -54.3, "mean_absolute_difference_as_percent_of_the_mean_size": 19.1, "mean_absolute_difference_in_changes_between_members_as_percent_of_their_mean_size": 21.1}, "LDA against r²SCAN+rVV10": {"on_each_member's_sign": {"agree": 4, "disagree": 0}, "on_each_pair's_order": {"agree": 6, "disagree": 0}, "mean_difference": -67.7, "mean_absolute_difference_as_percent_of_the_mean_size": 23.8, "mean_absolute_difference_in_changes_between_members_as_percent_of_their_mean_size": 24.1}, "HSE06 against r²SCAN+rVV10": {"on_each_member's_sign": {"agree": 4, "disagree": 0}, "on_each_pair's_order": {"agree": 6, "disagree": 0}, "mean_difference": 32.3, "mean_absolute_difference_as_percent_of_the_mean_size": 11.4, "mean_absolute_difference_in_changes_between_members_as_percent_of_their_mean_size": 20.7}}}, {"quantity": "the wurtzite phase's gap, in eV", "methods_and_checks": ["DFT, from structures that the learned potential PET-MAD proposed. Each semilocal functional has its own relaxations, and any other method is a single point on those of r²SCAN+rVV10. The gap counts a defect's level. The nearest checks against measurements follow. The HSE06 gap, against AlScN, AlBN, AlYN and ZnMgO films: 12% off on 13 values (mark 10%); the changes are 39% off; 7 of 8 go the right way. This missed our marks."], "members": [{"member": "Al0.75Sc0.25N", "r²SCAN+rVV10": 3.42, "r²SCAN": 3.44, "PBEsol": 2.91, "LDA": 3.08, "HSE06": 4.18}, {"member": "Al0.67Sc0.33N", "r²SCAN+rVV10": 3.35, "r²SCAN": 3.36, "PBEsol": 2.85, "LDA": 3.0, "HSE06": 4.09}, {"member": "Al0.83Sc0.17N", "r²SCAN+rVV10": 3.47, "r²SCAN": 3.48, "PBEsol": 2.93, "LDA": 3.12, "HSE06": 4.23}, {"member": "Ga0.75Sc0.25N", "r²SCAN+rVV10": 2.41, "r²SCAN": 2.42, "PBEsol": 2.0, "LDA": 2.19, "HSE06": 3.21}], "agreement": {"margin": 0.03, "all methods": {"on_each_member's_sign": {"agree": 4, "disagree": 0}, "on_each_pair's_order": {"agree": 5, "disagree": 0, "too_close_to_tell": 1}}, "r²SCAN against r²SCAN+rVV10": {"on_each_member's_sign": {"agree": 4, "disagree": 0}, "on_each_pair's_order": {"agree": 6, "disagree": 0}, "mean_difference": 0.0125, "mean_absolute_difference_as_percent_of_the_mean_size": 0.4, "mean_absolute_difference_in_changes_between_members_as_percent_of_their_mean_size": 0.9}, "PBEsol against r²SCAN+rVV10": {"on_each_member's_sign": {"agree": 4, "disagree": 0}, "on_each_pair's_order": {"agree": 5, "disagree": 0, "too_close_to_tell": 1}, "mean_difference": -0.49, "mean_absolute_difference_as_percent_of_the_mean_size": 15.5, "mean_absolute_difference_in_changes_between_members_as_percent_of_their_mean_size": 12.3}, "LDA against r²SCAN+rVV10": {"on_each_member's_sign": {"agree": 4, "disagree": 0}, "on_each_pair's_order": {"agree": 6, "disagree": 0}, "mean_difference": -0.315, "mean_absolute_difference_as_percent_of_the_mean_size": 10.0, "mean_absolute_difference_in_changes_between_members_as_percent_of_their_mean_size": 12.3}, "HSE06 against r²SCAN+rVV10": {"on_each_member's_sign": {"agree": 4, "disagree": 0}, "on_each_pair's_order": {"agree": 6, "disagree": 0}, "mean_difference": 0.765, "mean_absolute_difference_as_percent_of_the_mean_size": 24.2, "mean_absolute_difference_in_changes_between_members_as_percent_of_their_mean_size": 5.5}}}, {"quantity": "the barrier to uniform reversal by the layered hexagonal structure, in meV per formula unit", "methods_and_checks": ["DFT, from structures that the learned potential PET-MAD proposed. Each semilocal functional has its own relaxations, and any other method is a single point on those of r²SCAN+rVV10. A barrier is its top over the starting state, so it leaves out the larger climb from any lower structure on the way. Barriers have no measured values. The nearest checks against measurements follow, for r²SCAN+rVV10. The steepest slope of a uniform reversal's energy against its polarisation, in stress-free cells, against alloy films' coercive fields: 4.0 times as large on 9 values (mark 50%). This missed our marks. In clamped AlScN it's 6 times. Films switch by nuclei and moving walls. That slope's relative changes, against those of coercive fields: the changes are 39% off; 12 of 14 go the right way. This met our marks."], "members": [{"member": "Al0.75Sc0.25N", "r²SCAN+rVV10": 156.8, "r²SCAN": 167.3, "PBEsol": 125.2, "LDA": 120.9, "HSE06": 158.8}, {"member": "Al0.67Sc0.33N", "r²SCAN+rVV10": 110.3, "r²SCAN": 120.8, "PBEsol": 83.0, "LDA": 76.8, "HSE06": 113.1}, {"member": "Al0.83Sc0.17N", "r²SCAN+rVV10": 194.2, "r²SCAN": 204.6, "PBEsol": 160.9, "LDA": 158.2, "HSE06": 195.2}, {"member": "Ga0.75Sc0.25N", "r²SCAN+rVV10": 247.6, "r²SCAN": 258.2, "PBEsol": 231.5, "LDA": 234.8, "HSE06": 258.9}], "agreement": {"margin": 2.0, "all methods": {"on_each_member's_sign": {"agree": 4, "disagree": 0}, "on_each_pair's_order": {"agree": 6, "disagree": 0}}, "r²SCAN against r²SCAN+rVV10": {"on_each_member's_sign": {"agree": 4, "disagree": 0}, "on_each_pair's_order": {"agree": 6, "disagree": 0}, "mean_difference": 10.5, "mean_absolute_difference_as_percent_of_the_mean_size": 5.9, "mean_absolute_difference_in_changes_between_members_as_percent_of_their_mean_size": 0.1}, "PBEsol against r²SCAN+rVV10": {"on_each_member's_sign": {"agree": 4, "disagree": 0}, "on_each_pair's_order": {"agree": 6, "disagree": 0}, "mean_difference": -27.1, "mean_absolute_difference_as_percent_of_the_mean_size": 15.3, "mean_absolute_difference_in_changes_between_members_as_percent_of_their_mean_size": 12.4}, "LDA against r²SCAN+rVV10": {"on_each_member's_sign": {"agree": 4, "disagree": 0}, "on_each_pair's_order": {"agree": 6, "disagree": 0}, "mean_difference": -29.5, "mean_absolute_difference_as_percent_of_the_mean_size": 16.7, "mean_absolute_difference_in_changes_between_members_as_percent_of_their_mean_size": 16.0}, "HSE06 against r²SCAN+rVV10": {"on_each_member's_sign": {"agree": 4, "disagree": 0}, "on_each_pair's_order": {"agree": 6, "disagree": 0}, "mean_difference": 4.27, "mean_absolute_difference_as_percent_of_the_mean_size": 2.4, "mean_absolute_difference_in_changes_between_members_as_percent_of_their_mean_size": 7.1}}}, {"quantity": "the barrier on the lowest free path found, in meV per formula unit", "methods_and_checks": ["DFT, from structures that the learned potential PET-MAD proposed. Each semilocal functional has its own relaxations, and any other method is a single point on those of r²SCAN+rVV10. A barrier is its top over the starting state, so it leaves out the larger climb from any lower structure on the way. On a free path the rows of atoms needn't reverse in step, so its barrier depends on the cell's size. The main method is r²SCAN+rVV10. The other methods have only the saddle that is highest in the main one. Barriers have no measured values. The nearest checks against measurements follow, for r²SCAN+rVV10. The steepest slope of a uniform reversal's energy against its polarisation, in stress-free cells, against alloy films' coercive fields: 4.0 times as large on 9 values (mark 50%). This missed our marks. In clamped AlScN it's 6 times. Films switch by nuclei and moving walls. That slope's relative changes, against those of coercive fields: the changes are 39% off; 12 of 14 go the right way. This met our marks."], "members": [{"member": "Al0.75Sc0.25N", "r²SCAN+rVV10": 80.5, "r²SCAN": 77.9, "PBEsol": 76.4, "LDA": 79.6, "HSE06": 77.4}, {"member": "Al0.67Sc0.33N", "r²SCAN+rVV10": 76.3, "r²SCAN": 74.9, "PBEsol": 72.1, "LDA": 72.2, "HSE06": 74.3}, {"member": "Al0.83Sc0.17N", "r²SCAN+rVV10": 76.0, "r²SCAN": 72.6, "PBEsol": 73.6, "LDA": 76.9, "HSE06": 71.7}, {"member": "Ga0.75Sc0.25N", "r²SCAN+rVV10": 92.1, "r²SCAN": 87.2, "PBEsol": 85.8, "LDA": 91.5, "HSE06": 84.7}], "agreement": {"margin": 2.0, "all methods": {"on_each_member's_sign": {"agree": 4, "disagree": 0}, "on_each_pair's_order": {"agree": 5, "disagree": 1}}, "r²SCAN against r²SCAN+rVV10": {"on_each_member's_sign": {"agree": 4, "disagree": 0}, "on_each_pair's_order": {"agree": 5, "disagree": 0, "too_close_to_tell": 1}, "mean_difference": -3.07, "mean_absolute_difference_as_percent_of_the_mean_size": 3.8, "mean_absolute_difference_in_changes_between_members_as_percent_of_their_mean_size": 21.5}, "PBEsol against r²SCAN+rVV10": {"on_each_member's_sign": {"agree": 4, "disagree": 0}, "on_each_pair's_order": {"agree": 5, "disagree": 0, "too_close_to_tell": 1}, "mean_difference": -4.25, "mean_absolute_difference_as_percent_of_the_mean_size": 5.2, "mean_absolute_difference_in_changes_between_members_as_percent_of_their_mean_size": 22.5}, "LDA against r²SCAN+rVV10": {"on_each_member's_sign": {"agree": 4, "disagree": 0}, "on_each_pair's_order": {"agree": 5, "disagree": 0, "too_close_to_tell": 1}, "mean_difference": -1.17, "mean_absolute_difference_as_percent_of_the_mean_size": 2.0, "mean_absolute_difference_in_changes_between_members_as_percent_of_their_mean_size": 29.1}, "HSE06 against r²SCAN+rVV10": {"on_each_member's_sign": {"agree": 4, "disagree": 0}, "on_each_pair's_order": {"agree": 5, "disagree": 0, "too_close_to_tell": 1}, "mean_difference": -4.2, "mean_absolute_difference_as_percent_of_the_mean_size": 5.2, "mean_absolute_difference_in_changes_between_members_as_percent_of_their_mean_size": 33.1}}}, {"quantity": "the polarisation that reverses by the layered hexagonal structure, in μC/cm²", "methods_and_checks": ["DFT, from structures that the learned potential PET-MAD proposed. Each semilocal functional has its own relaxations, and any other method is a single point on those of r²SCAN+rVV10. The nearest checks against measurements follow, for r²SCAN+rVV10. The polarisation, against the remanent one of AlScN, AlBN, AlYN, AlGdN, GaScN and ZnMgO films: 7% off on 15 values (mark 10%); the changes are 37% off; 6 of 6 go the right way. This met our marks."], "members": [{"member": "Al0.75Sc0.25N", "r²SCAN+rVV10": 116.2, "r²SCAN": 116.3, "PBEsol": 115.8, "LDA": 117.3}, {"member": "Al0.67Sc0.33N", "r²SCAN+rVV10": 108.9, "r²SCAN": 109.6, "PBEsol": 108.6, "LDA": 109.2}, {"member": "Al0.83Sc0.17N", "r²SCAN+rVV10": 121.5, "r²SCAN": 121.3, "PBEsol": 121.0, "LDA": 122.8}, {"member": "Ga0.75Sc0.25N", "r²SCAN+rVV10": 118.3, "r²SCAN": 118.0, "PBEsol": 118.5, "LDA": 120.7}], "agreement": {"margin": 0.3, "all methods": {"on_each_member's_sign": {"agree": 4, "disagree": 0}, "on_each_pair's_order": {"agree": 6, "disagree": 0}}, "r²SCAN against r²SCAN+rVV10": {"on_each_member's_sign": {"agree": 4, "disagree": 0}, "on_each_pair's_order": {"agree": 6, "disagree": 0}, "mean_difference": 0.075, "mean_absolute_difference_as_percent_of_the_mean_size": 0.3, "mean_absolute_difference_in_changes_between_members_as_percent_of_their_mean_size": 8.3}, "PBEsol against r²SCAN+rVV10": {"on_each_member's_sign": {"agree": 4, "disagree": 0}, "on_each_pair's_order": {"agree": 6, "disagree": 0}, "mean_difference": -0.25, "mean_absolute_difference_as_percent_of_the_mean_size": 0.3, "mean_absolute_difference_in_changes_between_members_as_percent_of_their_mean_size": 5.5}, "LDA against r²SCAN+rVV10": {"on_each_member's_sign": {"agree": 4, "disagree": 0}, "on_each_pair's_order": {"agree": 6, "disagree": 0}, "mean_difference": 1.27, "mean_absolute_difference_as_percent_of_the_mean_size": 1.1, "mean_absolute_difference_in_changes_between_members_as_percent_of_their_mean_size": 16.3}}}]}